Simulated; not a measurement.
{"formula": "Y6Rh5Cu", "space_group": "Cmmm", "property": "plasma frequency and Fermi velocity", "method": {"name": "r²SCAN", "program": "The DFT code and BoltzTraP2 26.3.1", "known_error": "In our tests on 28 metals, its plasma frequencies missed the measured ones by 13% in the median and were mostly too high, most of all in the magnets Fe and FeSn, at 1.7 and 2.6 times the measured."}, "notes": ["BoltzTraP2 interpolated the bands from 2620 irreducible k-points. The sums over the Fermi surface are at 300 K, without spin–orbit coupling. The plasma frequency is Drude's, unscreened. All electrons are taken to have one mean free path λ, which isn't calculated. Correlations that make electrons heavier are left out."], "values": {"plasma_frequency_eV": 4.14, "rms_fermi_velocity_1e5_m_per_s": 5.0, "resistivity_times_mean_free_path_1e-16_ohm_m2": 15.7, "lowest_plasma_frequency_eV": 3.85, "highest_plasma_frequency_eV": 4.39, "resistivity_times_mean_free_path_along_best_axis_1e-16_ohm_m2": 14.4, "resistivity_times_mean_free_path_along_worst_axis_1e-16_ohm_m2": 16.7}, "structure": {"cell": {"a": 4.843, "b": 14.552, "c": 6.835}, "sites": [["Y", "4k", 0, 0, 0.2474], ["Y", "8n", 0, 0.3324, 0.2493], ["Rh", "2b", 0.5, 0, 0], ["Rh", "4i", 0, 0.1675, 0], ["Rh", "4j", 0, 0.1658, 0.5], ["Cu", "2c", 0.5, 0, 0.5]], "relaxed_in": "r²SCAN", "starting_structure": "a calculated one from the Alexandria database"}, "ground_state": {"method": "r²SCAN", "program": "dft", "energy_above_hull_meV_per_atom": 12, "magnetic_order": "none"}, "notes_on_the_results": {"notes": ["The plasma frequency is 4.39 eV along a, 4.15 along b and 3.85 along c, with a root mean square of 4.14. On their own k-mesh, these sums have 0.53 states per eV and atom at the Fermi level.", "The resistivity times λ is 14.4 × 10⁻¹⁶ Ω m² along a, 16.3 along b and 16.7 along c, with a harmonic mean of 15.7."]}, "run_times": {"this_property": ["r²SCAN single point with band energies, 11 runs (12 atoms, 192 k-points): from 9 s (bands at 70 k-points) to 36 s (bands at 980 k-points) on 16 vCPUs (AMD EPYC), summing to 4.5 min.", "BoltzTraP2, band interpolation and Boltzmann transport, 5 runs (12 atoms): from 4 s (7 bands, 70 irreducible k-points) to 35 s (8 bands, 2,620 irreducible k-points) on 4 vCPUs (Intel Xeon), summing to 60 s.", "Together these used 77 vCPU-minutes."]}}